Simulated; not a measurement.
{"formula": "HfFeZn11", "space_group": "C2/m", "property": "orbital make-up of the electronic states", "method": {"name": "r²SCAN, with Löwdin's projections of the states", "program": "our DFT code", "known_error": "In our tests on 61 crystals, our DFT code and VASP agreed within 0.05 eV on a centre and 1 point on a share nine times in ten, but another choice of orbitals often changes a share by 10 to 60% of itself, and typically moves a centre by 0.1 eV, or by 0.3 for an early metal's d and 0.7 for a metal's p."}, "notes": ["Our DFT code projects the states on free atoms' orbitals, made orthogonal by Löwdin's method, and our own script averages over energy, so counts and shares are approximate.", "A shell's centre is the mean energy of the middle 80% of its filled states, over all its element's atoms, and its marks are the means around their 10% and 90% points. Its count includes its share of the bonds, so a formally empty shell has one too.", "In our tests against measurement (in arXiv:1505.05245 and arXiv:2007.11150), r²SCAN put the d states of Zn and Cd 1.6 to 3.2 eV too high.", "Energies are from the Fermi level, and states are counted down to −12 eV, or −17 for Hf 5d and Zn 3d. A shell may have gaps between its marks, so its centre is a mean and needn't be a level. Weight in a distant band can pull a mark far out, and the centre too.", "Densities of states are of both spins, and are converged to about 5%, except beside narrow peaks and in dips. Those at the Fermi level are averaged over about 0.1 eV, so beside a steep edge they take in its tail.", "These states are calculated without spin–orbit coupling, which would split Hf 5d.", "The remaining notes are on the crystal's structure and ground state.", "r²SCAN puts the magnetic metals Cr, Fe and Co too low in energy beside many of their compounds, so one that has been made can seem unstable, most of all where that element is among its competing phases.", "r²SCAN can give a metal moments that are too large, or that the real one lacks, and can choose the wrong order."], "caution": "Some of these results are doubtful; see the notes after them.", "values": {"filled_shells": {"Hf 5d": {"electrons_per_atom": 3.8, "centre_eV": -2.13, "lower_mark_eV": -6.5, "upper_mark_eV": -0.4}, "Fe 3d": {"electrons_per_atom": 7.0, "centre_eV": -2.46, "lower_mark_eV": -4.4, "upper_mark_eV": -0.6}, "Zn 3d": {"electrons_per_atom": 10.0, "centre_eV": -7.86, "lower_mark_eV": -8.6, "upper_mark_eV": -7.2}}, "states_at_the_fermi_level_per_eV_per_atom": 0.29, "mean_states_per_eV_per_atom_in_ranges_from_the_fermi_level": {"−1.5 to 0 eV": 0.4, "−0.3 to 0 eV": 0.33, "0 to 0.3 eV": 0.3, "0 to 1.5 eV": 0.32}, "shares_at_the_fermi_level_percent": {"Fe 3d": 29, "Hf 5d": 23, "Zn 3d": 2, "the rest": 46}, "states_at_the_fermi_level_per_eV_per_atom_of_its_element": {"Hf 5d": 0.85, "Fe 3d": 1.09, "Zn 3d": 0.008}}, "structure": {"cell": {"a": 5.055, "b": 12.295, "c": 6.464, "beta": 111.77}, "sites": [["Hf", "2a", 0, 0, 0], ["Fe", "2c", 0, 0, 0.5], ["Zn", "2d", 0, 0.5, 0.5], ["Zn", "4e", 0.25, 0.25, 0], ["Zn", "8j", 0.1081, 0.3943, 0.2127], ["Zn", "8j", 0.1601, 0.1715, 0.3553]], "relaxed_in": "r²SCAN", "starting_structure": "a calculated one from the Alexandria database"}, "ground_state": {"method": "r²SCAN", "program": "our DFT code", "energy_above_hull_meV_per_atom": 35, "magnetic_order": "antiferromagnetic"}, "notes_on_the_results": {"notes": ["Within 1.5 eV of the Fermi level the density of states, per eV and atom and averaged over about 0.1 eV, is highest (0.50) at −1.10 eV. Within 1.5 eV of the Fermi level it is lowest (0.23) at +1.40 eV.", "The rest of the states lies in shells that aren't named, such as most elements' outer s, or in no orbital, as between the atoms. At the Fermi level it is so large that the named shells are a poor description. Most metals' empty p shells aren't projected on, so their neighbours' counts and shares take in part of that weight."]}, "run_times": {"this_property": ["Our DFT code, r²SCAN single point with density of states (26 atoms, 112 k-points, 832-point k-mesh for the density of states, spin-polarised): 5.8 min on 16 vCPUs (AMD EPYC)."]}}